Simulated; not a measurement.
{"material": "TiAl(101) on WO₃(010) (monoclinic tungsten trioxide structure)", "family": "metal films on ceramics with which they would react", "design": {"metal": "TiAl(101)", "substrate": "WO3(010)"}, "interface": "TiAl(101) on WO₃(010) (monoclinic tungsten trioxide structure)", "metal_structure": "L1₀", "model": "A clean film on a clean face, at 0 K. It is strained to a common cell with at least six of its atoms to a layer, and never to a smaller one or a multiple of that, even where the two lattices match, so it usually meets the face at many different sites. The work of adhesion is the work to part them, or twice the metal's surface energy if that is less. The contact angle follows from it by the Young–Dupré equation.", "method": "r²SCAN+rVV10 with PAW at 450 eV, in the DFT code. The learned potential PET-MAD searched for the face's reconstruction and the film's placing, and DFT relaxed the lowest that it found, with the ceramic's lower half held and the film's outer layers rigid. There is no dipole correction. Each material's crystal and surface energy, and an insulator's band edges, were calculated once beforehand, and aren't among this design's timed runs.", "check_against_measurements": {"summary": "This method failed its check. On 45 pairs that would react, changes in the work of adhesion were 1.3 J/m² from those of liquid drops, mostly read at second hand, where 0.45 was allowed and predicting none gives 0.94. Under half of the large changes had the right sign. The drops' works were divided by 0.78, for temperature. A real drop lies on the products of its reaction, while this film lies on the unreacted crystal. The angle was not scored, and the height and any barrier are unchecked.", "properties": {}}, "warnings": ["A barrier below about 1 eV may be no barrier at all, since r²SCAN's Fermi level stops near its own conduction edge, which lies up to 0.8 eV below HSE06's.", "There is no Hubbard U, and no spin unless the metal is a magnet, so electrons that pass to the oxide's cations are poorly described.", "The film is perfectly ordered, and none of its elements is let gather at a face. Its contact angle is only formal."], "caution": "Some of these results are doubtful; see the notes after them.", "work_of_adhesion_J_per_m2": 2.6, "work_to_part_J_per_m2": 2.6, "work_to_part_before_sides_relax_J_per_m2": 6.07, "work_to_part_by_PET_MAD_J_per_m2": 2.38, "given_back_as_sides_relax_J_per_m2": {"film": 0.49, "ceramic": 2.97}, "contact_angle_degrees": 74, "metal_surface_energy_J_per_m2": 2.05, "ceramic_surface_energy_mean_of_both_faces_J_per_m2": 0.78, "first_layer_above_highest_ceramic_atom_angstrom": 0.82, "first_layer_to_nearest_ceramic_atom": {"Al–O": {"least_angstrom": 1.78, "mean_angstrom": 2.41, "film_atoms": 4, "film_atoms_near_the_least": 2, "near_means_within_angstrom": 0.35}, "Al–W": {"least_angstrom": 3.3, "mean_angstrom": 3.44, "film_atoms": 4, "film_atoms_near_the_least": 4, "near_means_within_angstrom": 0.35}, "Ti–O": {"least_angstrom": 1.97, "mean_angstrom": 2.01, "film_atoms": 4, "film_atoms_near_the_least": 4, "near_means_within_angstrom": 0.35}, "Ti–W": {"least_angstrom": 3.24, "mean_angstrom": 3.29, "film_atoms": 4, "film_atoms_near_the_least": 4, "near_means_within_angstrom": 0.35}}, "in_the_top_angstrom_of_a_cell_of_the_bare_face": "2 O", "area_angstrom2": 55.4, "film_principal_strains": [0.0589, -0.0547], "angle_as_laid_between_film_shortest_in_plane_bond_and_face_shortest_repeat_degrees": 45.6, "k_mesh": [4, 4, 1], "electron_barrier_with_HSE06_edges_eV": -0.12, "ceramic_HSE06_gap_on_its_mesh_eV": 3.1, "barrier_range_over_the_middle_atoms_eV": 1.24, "barrier_definition": "The bulk's HSE06 conduction edge, lined up on the electrostatic potential at the slab's middle atoms, less the slab's r²SCAN+rVV10 Fermi level. The range is the span of those atoms' line-ups. That span is between single sites of a thin, relaxed slab, and isn't the mean's error. In 173 test designs the innermost atoms alone moved the mean by at most about 0.25 eV.", "bulk_HSE06_and_r2SCAN_edges_seconds_on_16_CPUs": 1172, "crystals": ["WO₃ is indexed in P21/c, with a = 7.277 Å, b = 7.432 Å, c = 10.402 Å, β = 132.9°, as DFT relaxed it. It started from the Crystallography Open Database's entry 2106382, which PET-MAD relaxed first.", "TiAl is indexed in P4/mmm, with a = 2.806 Å, c = 4.057 Å, as DFT relaxed it. It started from the Materials Project's entry mp-1953, which PET-MAD relaxed first."], "structure_relaxed_by_PET_MAD": {"cell_angstrom": [[-4.955, 5.329, 0.0], [-5.446, -5.329, 0.0], [0.0, 0.0, 34.55]], "elements": ["O", "O", "O", "O", "O", "W", "O", "W", "W", "O", "W", "O", "O", "O", "O", "O", "O", "O", "O", "O", "O", "W", "O", "W", "W", "O", "W", "O", "O", "O", "O", "O", "O", "O", "O", "O", "O", "W", "O", "W", "W", "O", "W", "O", "O", "O", "O", "O", "O", "O", "O", "O", "O", "W", "O", "W", "W", "O", "W", "O", "O", "O", "O", "O", "Ti", "Ti", "Ti", "Ti", "Al", "Al", "Al", "Al", "Ti", "Ti", "Ti", "Ti", "Al", "Al", "Al", "Al", "Ti", "Ti", "Ti", "Ti", "Al", "Al", "Al", "Al", "Ti", "Ti", "Ti", "Ti", "Al", "Al", "Al", "Al"], "positions_angstrom": [[-7.886, 0.267, 5.506], [-4.631, 2.788, 5.5], [-6.612, -3.973, 7.449], [-1.372, -1.205, 7.168], [-6.393, -1.299, 7.172], [-2.588, -0.074, 7.977], [-6.269, 1.454, 7.33], [-5.461, -2.696, 7.947], [-4.825, 2.874, 7.171], [-3.939, -1.248, 7.955], [-7.607, 0.231, 7.167], [-3.675, 1.396, 7.634], [-3.988, -3.794, 7.674], [-9.043, -1.163, 7.599], [-5.77, -2.612, 9.642], [-2.152, -0.018, 9.65], [-7.35, 0.025, 9.49], [-5.255, 2.887, 9.48], [-4.104, -1.154, 11.272], [-3.635, 1.543, 11.218], [-3.922, -3.795, 11.185], [-2.76, -0.066, 11.748], [-9.214, -1.071, 11.279], [-5.391, -2.744, 11.793], [-4.925, 2.899, 11.188], [-6.543, -4.106, 11.836], [-7.568, 0.192, 11.204], [-6.404, 3.903, 11.801], [-6.691, -1.37, 11.801], [-6.222, 1.307, 11.624], [-4.888, -2.607, 13.429], [-2.996, 0.11, 13.436], [-8.197, 0.11, 13.567], [-4.643, 2.722, 13.574], [-6.498, -4.036, 15.169], [-1.499, -1.399, 15.104], [-6.669, -1.425, 15.131], [-2.445, 0.165, 15.413], [-6.311, 1.218, 15.178], [-5.185, -2.484, 15.448], [-5.147, 2.578, 15.217], [-4.029, -1.111, 15.592], [-7.961, -0.06, 15.264], [-3.689, 1.502, 15.798], [-3.906, -3.804, 15.786], [-9.298, -1.174, 15.75], [-5.63, -2.506, 17.332], [-2.114, -0.041, 17.296], [-7.282, -0.002, 17.41], [-5.605, 2.707, 17.395], [-3.904, -1.326, 19.062], [-3.802, 1.313, 18.963], [-9.034, 1.366, 19.071], [-2.544, -0.03, 19.068], [-9.122, -1.331, 18.989], [-5.314, -2.599, 19.12], [-5.034, 2.697, 19.048], [-6.673, -3.945, 19.627], [-7.788, -0.005, 19.091], [-6.192, 4.004, 19.874], [-6.573, -1.272, 19.892], [-6.392, 1.361, 19.828], [-5.239, -2.699, 21.232], [-2.67, 0.087, 21.094], [-11.697, 1.382, 21.759], [-11.75, -1.267, 21.892], [-11.584, 4.026, 21.91], [-11.875, -3.978, 21.746], [-14.212, -2.653, 22.308], [-9.005, 0.014, 22.14], [-14.368, 0.087, 22.328], [-14.188, 2.742, 22.162], [-13.434, -4.056, 24.444], [-13.074, 3.955, 24.454], [-13.322, -1.344, 24.469], [-13.157, 1.338, 24.457], [-10.523, 2.631, 24.427], [-10.665, -0.026, 24.316], [-15.925, -0.045, 24.433], [-10.798, -2.707, 24.343], [-9.637, 1.263, 26.742], [-9.76, -1.402, 26.742], [-14.96, -1.402, 26.742], [-14.838, 1.263, 26.742], [-12.176, 2.595, 26.742], [-12.299, -0.069, 26.742], [-17.499, -0.069, 26.742], [-12.421, -2.734, 26.742], [-11.32, 1.263, 29.05], [-11.443, -1.402, 29.05], [-11.197, 3.927, 29.05], [-11.565, -4.066, 29.05], [-14.104, -2.734, 29.05], [-8.781, -0.069, 29.05], [-13.982, -0.069, 29.05], [-13.859, 2.595, 29.05]]}, "structure_relaxed_by_DFT": {"cell_angstrom": [[-4.955, 5.329, 0.0], [-5.446, -5.329, 0.0], [0.0, 0.0, 34.55]], "elements": ["O", "O", "O", "O", "O", "W", "O", "W", "W", "O", "W", "O", "O", "O", "O", "O", "O", "O", "O", "O", "O", "W", "O", "W", "W", "O", "W", "O", "O", "O", "O", "O", "O", "O", "O", "O", "O", "W", "O", "W", "W", "O", "W", "O", "O", "O", "O", "O", "O", "O", "O", "O", "O", "W", "O", "W", "W", "O", "W", "O", "O", "O", "O", "O", "Ti", "Ti", "Ti", "Ti", "Al", "Al", "Al", "Al", "Ti", "Ti", "Ti", "Ti", "Al", "Al", "Al", "Al", "Ti", "Ti", "Ti", "Ti", "Al", "Al", "Al", "Al", "Ti", "Ti", "Ti", "Ti", "Al", "Al", "Al", "Al"], "positions_angstrom": [[-7.886, 0.267, 5.506], [-4.631, 2.788, 5.5], [-6.612, -3.973, 7.449], [-1.372, -1.205, 7.168], [-6.393, -1.299, 7.172], [-2.588, -0.074, 7.977], [-6.269, 1.454, 7.33], [-5.461, -2.696, 7.947], [-4.825, 2.874, 7.171], [-3.939, -1.248, 7.955], [-7.607, 0.231, 7.167], [-3.675, 1.396, 7.634], [-3.988, -3.794, 7.674], [-9.043, -1.163, 7.599], [-5.77, -2.612, 9.642], [-2.152, -0.018, 9.65], [-7.35, 0.025, 9.49], [-5.255, 2.887, 9.48], [-4.104, -1.154, 11.272], [-3.635, 1.543, 11.218], [-3.922, -3.795, 11.185], [-2.76, -0.066, 11.748], [-9.214, -1.071, 11.279], [-5.391, -2.744, 11.793], [-4.925, 2.899, 11.188], [-6.543, -4.106, 11.836], [-7.568, 0.192, 11.204], [-6.404, 3.903, 11.801], [-6.691, -1.37, 11.801], [-6.222, 1.307, 11.624], [-4.888, -2.607, 13.429], [-2.996, 0.11, 13.436], [-8.197, 0.11, 13.567], [-4.643, 2.722, 13.574], [-6.522, -4.026, 15.202], [-1.468, -1.385, 15.115], [-6.666, -1.399, 15.146], [-2.502, 0.102, 15.439], [-6.318, 1.256, 15.213], [-5.252, -2.536, 15.452], [-5.091, 2.606, 15.226], [-4.024, -1.135, 15.607], [-7.94, -0.008, 15.259], [-3.696, 1.489, 15.843], [-3.928, -3.806, 15.833], [-9.275, -1.174, 15.747], [-5.682, -2.496, 17.367], [-2.11, -0.068, 17.333], [-7.286, 0.0, 17.432], [-5.575, 2.757, 17.405], [-3.899, -1.319, 19.028], [-3.833, 1.308, 18.955], [-9.033, 1.375, 19.09], [-2.556, -0.006, 19.086], [-9.118, -1.331, 19.045], [-5.298, -2.582, 19.123], [-5.06, 2.7, 19.056], [-6.68, -3.92, 19.646], [-7.786, 0.003, 19.098], [-6.207, 4.004, 19.88], [-6.558, -1.241, 19.897], [-6.417, 1.393, 19.836], [-5.193, -2.673, 21.223], [-2.728, 0.105, 21.084], [-11.68, 1.386, 21.724], [-11.745, -1.241, 21.9], [-11.565, 4.062, 21.914], [-11.877, -3.966, 21.809], [-14.206, -2.647, 22.329], [-9.031, -0.001, 22.155], [-14.385, 0.113, 22.344], [-14.214, 2.744, 22.189], [-13.484, -4.068, 24.467], [-13.103, 3.948, 24.471], [-13.366, -1.352, 24.458], [-13.184, 1.319, 24.46], [-10.555, 2.612, 24.44], [-10.68, -0.035, 24.329], [-15.946, -0.06, 24.438], [-10.83, -2.713, 24.366], [-9.69, 1.223, 26.748], [-9.813, -1.441, 26.748], [-15.013, -1.441, 26.748], [-14.891, 1.223, 26.748], [-12.229, 2.555, 26.748], [-12.352, -0.109, 26.748], [-17.552, -0.109, 26.748], [-12.474, -2.773, 26.748], [-11.373, 1.223, 29.056], [-11.496, -1.441, 29.056], [-11.25, 3.887, 29.056], [-11.618, -4.106, 29.056], [-14.157, -2.773, 29.056], [-8.834, -0.109, 29.056], [-14.035, -0.109, 29.056], [-13.912, 2.555, 29.056]]}, "notes_on_the_results": {"known_limit": "The size of a negative barrier is unsure. Such a value says only that this method finds no barrier, with r²SCAN+rVV10's Fermi level above even HSE06's bulk conduction edge. Electrons can then enter the ceramic and bend its bands over 1 to 3 nm, so the value depends on the depth at which it's read, which here is the middle of a thin slab. On TiO₂ and titanates, and less so on NaTaO₃ and WO₃, a negative value may come more from the line-up than from bending, as it depends on which atoms place the edge. Which atoms place the edge correctly wasn't established.", "warnings": ["The ceramic itself would cleave for less than the work of adhesion, at 1.57 J/m².", "By PET-MAD's energies of known phases, these two would react, by 1.02 eV an atom. This is their contact before any new phase has grown."]}, "run_times": ["search of a film's placings with PET-MAD (96 atoms): 96 s on 16 vCPUs (AMD EPYC).", "r²SCAN+rVV10 relaxation of a slab, 5 runs (32 to 96 atoms): 53 to 690 s each on 16 vCPUs (AMD EPYC, Intel Xeon).", "r²SCAN+rVV10 levels of a slab (96 atoms): 83 s on 16 vCPUs (Intel Xeon)."]}